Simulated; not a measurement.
{"formula": "SrGa2Ge2O8", "space_group": "P2_1/c", "property": "point defect", "of": {"defect": "Ga on Sr's site"}, "method": {"name": "r²SCAN supercell at one k-point, searched from several starting structures in PBEsol, corrected for its size, and set against HSE06's band edges", "program": "VASP 6.6.1, with our DFT code for the band edges and the permittivity, and pydefect 0.10.1 for the correction", "known_error": "This sort of defect wasn't checked systematically, but donors' levels deeper than 0.1 eV were 0.4 eV from measured ones on average, and anion vacancies' 0.6 eV; formation energies were 0.5 eV off for Schottky and Frenkel pairs, nearly all in halides, and a like calculation of neutral oxygen vacancies was 0.8 eV off."}, "notes": ["Charges from +1 to −1 were calculated, in a supercell of 104 atoms whose images lie 12.5 Å apart. There, at one mean-value k-point, away from Γ, VASP relaxed twelve defect structures with PBEsol, and then, with r²SCAN, the best at each charge that the defect held. A relaxation stops, often at its first step in the second functional, once it is predicted to gain under 4 meV more in the first or 8 meV in the second, and that gain is counted. One that runs out of steps may have up to 50 meV left. The size correction (after Kumagai and Oba) uses a static permittivity of 7.0 to 7.6 by axis.", "O₂ is taken as no richer than at 1000 K and 1 bar, and all else is at 0 K.", "The remaining notes are on the crystal's structure and ground state.", "The gap in r²SCAN is typically 20 to 30% too narrow, by our tests."], "caution": "Some of these results are doubtful; see the notes after them.", "values": {"host_band_gap_eV": 5.15, "stable_charges": [1, 0, -1], "transition_levels": [{"charges": "+1/0", "above_valence_band_eV": 2.9, "below_conduction_band_eV": 2.24}, {"charges": "0/-1", "above_valence_band_eV": 3.42, "below_conduction_band_eV": 1.72}], "formation_energy_with_fermi_level_at_valence_band_top_eV": {"+1": 0.43, "0": 3.34, "-1": 6.76}, "formation_energy_with_fermi_level_in_mid_gap_eV": 3.0, "growth_for_these_energies": {"favours_the_defect": "most", "chemical_potentials_from_elements_at_0_K_eV": {"Ga": -1.13, "Sr": -4.62}, "in_equilibrium_with": ["elemental Ge", "solid Ga₂O₃ from the Materials Project", "solid GeO₂ from the Materials Project"]}, "opposite_growth": {"chemical_potentials_from_elements_at_0_K_eV": {"Ga": -3.62, "Sr": -5.95}, "in_equilibrium_with": ["O₂ gas at 1000 K and 1 bar", "solid Sr₂Ga₂GeO₇ from our own calculations", "solid SrGeO₃ from the Materials Project"], "adds_to_formation_energy_eV": 1.16}, "unpaired_electrons": {"+1": 0, "0": 1, "-1": 0}, "capture_of_a_carrier": {"charge_before": 0, "captures": "hole", "zero_phonon_line_eV": 2.9, "relaxation_energy_eV": 1.44, "mean_phonon_energy_meV": 45, "huang_rhys_factor": null, "classical_barrier_to_nonradiative_capture_eV": 0.37, "emission_peak_if_radiative_eV": 1.46, "emission_width_at_300_K_eV": 0.72}}, "structure": {"cell": {"a": 8.592, "b": 9.694, "c": 9.214, "beta": 90.51}, "sites": [["Sr", "4e", 0.2499, 0.0869, 0.1152], ["Ga", "4e", 0.069, 0.6934, 0.0532], ["Ga", "4e", 0.4329, 0.0762, 0.7348], ["Ge", "4e", 0.0618, 0.0799, 0.7428], ["Ge", "4e", 0.4411, 0.6986, 0.0575], ["O", "4e", 0.0166, 0.0789, 0.3089], ["O", "4e", 0.0666, 0.6271, 0.6183], ["O", "4e", 0.0697, 0.1976, 0.6001], ["O", "4e", 0.2448, 0.075, 0.8292], ["O", "4e", 0.2614, 0.6348, 0.0022], ["O", "4e", 0.4243, 0.1981, 0.5843], ["O", "4e", 0.433, 0.6296, 0.6174], ["O", "4e", 0.4809, 0.0917, 0.3055]], "relaxed_in": "r²SCAN", "starting_structure": "a measured one from the Crystallography Open Database"}, "ground_state": {"method": "r²SCAN", "program": "our DFT code", "energy_above_hull_meV_per_atom": 0, "magnetic_order": "none"}, "notes_on_the_results": {"notes": ["Aligned by the mean electrostatic potential, HSE06's valence-band top lies 0.83 eV below r²SCAN's, and its conduction-band bottom 0.37 eV above r²SCAN's, whose gap is 3.94 eV with the supercell's settings. Unless it is said below, a deep level stays put while those edges move, so its depth changes by that edge's shift.", "At a charge of +1, it has 5 O at 1.98 to 2.04 Å, where Sr had 7 O at 2.58 to 2.70 Å (of which 3 O are now 3.45 to 3.74 Å away), and lies 1.3 Å off the site. At a charge of 0, with one unpaired electron and 58% of the atoms' spin on one Ga, it has 3 O at 2.03 to 2.12 Å, where Sr had 7 O at 2.58 to 2.70 Å (of which 4 O are now 2.98 to 3.15 Å away), and lies 0.7 Å off the site. At a charge of −1, it has 7 O at 2.46 to 2.84 Å, where Sr had 7 O at 2.58 to 2.70 Å.", "At a charge of 0 the defect can capture a hole from the valence-band top, which frees 2.90 eV. The atoms then move, by 13.6 amu^½ Å in mass-weighted distance, and give 1.44 eV to phonons, so the emission peaks at 1.46 eV. Of that relaxation, 0.31 eV is the correction for the cell's size, mostly for the ions' polarisation beyond it. The motion and its forces are only those within the cell. By the forces that set off that motion, the phonons' mean energy is 45 meV, and so the Huang–Rhys factor is 32. That makes the band 0.60 eV wide at half its height in the cold, and 0.72 eV at 300 K. The two states' parabolas cross 0.37 eV up, which is the classical barrier to capture without light. Any error in HSE06's gap passes into these energies. Stiff modes rule the phonons' mean energy, and far softer ones the atoms' motion, so that Huang–Rhys factor can't be trusted. The hole is taken from its band's edge, though by this method it first traps itself in this crystal, by 0.90 eV, which would lower the zero-phonon line by as much. In our tests in GaN, this method's emission peaks were 0.15 to 0.9 eV too low.", "Only the nearest neighbours are listed, so longer bonds may be left out. HSE06 often makes so wide a gap too narrow, by a few tenths of an eV or, in the widest, by over 2 eV, so levels may lie further from one edge or both than is given, and one just inside the true gap may be missed. The edges' error also passes into the formation energies of charged states, and of those with a shallow or localised carrier."]}, "run_times": {"this_property": ["Our DFT code, r²SCAN single point (52 atoms, 16 k-points): 18 s on 16 vCPUs (AMD EPYC).", "Our DFT code, HSE06 single point (52 atoms, 8 k-points): 2.4 min on 32 vCPUs (AMD EPYC).", "Our DFT code, r²SCAN single point with band energies (52 atoms, 36 k-points, bands at 4 k-points): 25 s on 16 vCPUs (AMD EPYC).", "Our DFT code, r²SCAN DFPT Γ-point phonons, permittivity and Born charges with their ground state (52 atoms, 16 k-points, further k-points of its own for the field's response): 5.2 min on 16 vCPUs (AMD EPYC).", "pydefect, finite-size charge corrections, 13 runs: 2 to 3 s each on 4 vCPUs (AMD EPYC), summing to 29 s.", "Its runs, timed or not, include those on the perfect crystal, and any on an element, but not those behind its hull of competing phases."]}}